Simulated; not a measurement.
{"formula": "CaCu6Sb4", "space_group": "P-6", "property": "Bader charges", "method": {"name": "r²SCAN, with Bader's analysis of the density", "program": "our DFT code", "known_error": "In our tests on over 100 crystals, our DFT code's and VASP's mean charges of an element differed by 0.01 e in the median, and by about 0.3 e at most, in perchlorates, where our DFT code's match a calculation with all the electrons."}, "notes": ["Sites are numbered by element in the order of the structure's list, and are given only where an element's atoms differ by 0.05 e or more.", "A Bader charge is not an oxidation state: in a salt it's usually smaller, and in an alloy it also counts how the atoms share the space.", "Our own script averages the atoms' charges, and gives any maximum of the density on a bond between two like atoms of a non-metal or metalloid to those atoms.", "Electrons between the atoms, as in an electride, count as an atom's unless the density has a maximum there.", "The values leave out spin–orbit coupling."], "structure": {"cell": {"a": 7.567, "c": 4.08}, "sites": [["Ca", "1a", 0, 0, 0], ["Cu", "3j", 0.4885, 0.1165, 0], ["Cu", "3k", 0.1087, 0.411, 0.5], ["Sb", "1c", "1/3", "2/3", 0], ["Sb", "3k", 0.3697, 0.2762, 0.5]], "relaxed_in": "r²SCAN", "starting_structure": "a calculated one from the Alexandria database"}, "values": {"mean_charges_e": {"Ca": 1.4, "Cu": -0.04, "Sb": -0.28}, "charges_of_unlike_sites_e": {"Cu1": -0.01, "Cu2": -0.08, "Sb1": -0.1, "Sb2": -0.34}, "mean_basin_volumes_Å3": {"Ca": 14.4, "Cu": 14.2, "Sb": 25.7}}, "ground_state": {"method": "r²SCAN", "program": "our DFT code", "energy_above_hull_meV_per_atom": 120, "magnetic_order": "none"}, "run_times": {"this_property": ["Our DFT code, r²SCAN single point with Bader charges (11 atoms, 588 k-points): 77 s on 4 vCPUs (Intel Xeon)."]}}